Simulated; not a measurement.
{"formula": "TlGaS2", "space_group": "C2/c", "property": "band gap under pressure", "method": {"name": "r²SCAN+rVV10, from cells of slightly less and more volume with the shape and atoms relaxed, at 0 K", "program": "dft", "known_error": "In our tests of r²SCAN on nine mostly stiff crystals without moments, the gap's dE/d ln V was on average 1.0 eV from the measured one and its dE/dP 7 meV per GPa, though a soft crystal's error per GPa can be many times that."}, "notes": ["The slopes leave out spin–orbit coupling, which can change them.", "The remaining notes are on the crystal's structure and ground state.", "The gap in r²SCAN+rVV10 is typically 20 to 30% too narrow, by our tests.", "With spin–orbit coupling a gap in r²SCAN+rVV10 is usually too narrow, so it needn't be nearer the real one than the gap without."], "caution": "The crystal's structure or ground state is in some doubt; see the notes after the results.", "structure": {"cell": {"a": 10.28, "b": 10.277, "c": 15.132, "beta": 99.93}, "sites": [["Tl", "8f", 0.0369, 0.1885, 0.3901], ["Tl", "8f", 0.2157, 0.439, 0.1146], ["Ga", "8f", 0.102, 0.1883, 0.6631], ["Ga", "8f", 0.1456, 0.4357, 0.838], ["S", "4e", 0, 0.4313, 0.25], ["S", "4e", 0, 0.9453, 0.25], ["S", "8f", 0.0443, 0.3123, 0.9306], ["S", "8f", 0.2057, 0.0633, 0.5722], ["S", "8f", 0.2427, 0.1885, 0.2487]], "relaxed_in": "r²SCAN+rVV10", "starting_structure": "a calculated one from the Materials Project"}, "values": {"gap_slope_with_pressure_meV_per_GPa": -88.3, "gap_slope_with_log_volume_eV": 3.5, "least_direct_gap_slope_with_log_volume_eV": 3.41, "hydrostatic_bulk_modulus_GPa": 39.6}, "ground_state": {"method": "r²SCAN+rVV10", "program": "dft", "energy_above_hull_meV_per_atom": 0, "band_gap_eV": 1.91, "band_gap_with_spin_orbit_eV": 1.66, "magnetic_order": "none"}, "notes_on_the_results": {"notes": ["With 2% less and more volume (steps of 0.02 in ln V), and the shape and atoms relaxed, the pressure changes by +0.83 and −0.75 GPa, which is a bulk modulus of 39.6 GPa. Each 1% of volume changes a by 0.32%, b by 0.32% and c by 0.35%, and the angles too.", "The r²SCAN+rVV10 gap changes by −74 meV when squeezed and by +66 meV when stretched, so dE/d ln V is 3.50 eV and dE/dP is −88.3 meV per GPa.", "The least direct gap changes by −72 meV when squeezed and by +64 meV when stretched, so its dE/d ln V is 3.41 eV and its dE/dP is −86.0 meV per GPa.", "The remaining notes are on the crystal's structure and ground state.", "Learned potentials relaxed some other structures of this formula and put them higher, and DFT didn't calculate them, so one may still be lower.", "The ground state's band edges weren't searched for again with spin–orbit coupling, so its gap with that may be too wide."]}, "run_times": {"this_property": ["r²SCAN+rVV10 relaxation in a fixed cell, 9 runs (32 atoms, 48 k-points): from 33 s (1 step) to 2.0 min (5 steps) on 16 vCPUs, summing to 11 min.", "r²SCAN+rVV10 single point with band energies, 3 runs (32 atoms, 16 k-points, bands at 34 k-points): 16 to 49 s each on 16 vCPUs, summing to 89 s.", "Together these used 3.4 vCPU-hours."]}}